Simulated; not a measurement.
{"formula": "Rb2Sr2(CO3)3", "space_group": "I2_13", "property": "second-order optical susceptibility", "method": {"name": "r²SCAN perturbation theory to third order, for the electrons at low frequency with the ions held", "program": "The DFT code, with our own scripts for the figures over directions", "known_error": "In our tests on 17 crystals with gaps over 1.5 eV in r²SCAN, a main entry was typically 15% from the one measured with infrared light and at worst 3 times it, in NaNO₂, and small entries were far rougher."}, "notes": ["The response has local fields but no excitons, and keeps r²SCAN's own gap, which is about 5.3 eV on its k-mesh, though a mesh can miss the band edges.", "d is half of χ⁽²⁾, in Voigt's notation with x, y and z along a, b and c. Symmetry, and Kleinman's at low frequency, gives the entries that aren't listed, and all change sign in the inverted crystal.", "A powder's d is Kurtz and Perry's root mean square over orientations, which ignores phase matching. The largest d is a size, without its sign.", "Miller's ratio is the powder's d over the cube of the mean linear susceptibility.", "A direction in square brackets is a lattice vector's.", "The remaining notes are on the crystal's structure and ground state.", "The gap in r²SCAN is typically 20 to 30% too narrow, by our tests."], "values": {"powder_d_pm_per_V": 0.17, "largest_d_with_pump_and_harmonic_polarised_alike_pm_per_V": 0.23, "light_polarised_for_that_d": "along [111]", "d_pm_per_V": {"d14": -0.2}, "refractive_index": 1.588, "miller_ratio_pm_per_V": 0.049}, "structure": {"cell": {"a": 9.836}, "sites": [["Rb", "8a", 0.3106, 0.3106, 0.3106], ["Sr", "8a", 0.0404, 0.0404, 0.0404], ["C", "12b", 0.3413, 0, 0.25], ["O", "12b", 0.4732, 0, 0.25], ["O", "24c", 0.0193, 0.362, 0.2772]], "relaxed_in": "r²SCAN", "starting_structure": "a calculated one from the Materials Project"}, "ground_state": {"method": "r²SCAN", "program": "dft", "energy_above_hull_meV_per_atom": 1, "magnetic_order": "none"}, "run_times": {"this_property": ["r²SCAN DFPT Raman tensors and χ⁽²⁾ with their ground state (32 atoms, 2×2×2 k-mesh, further k-points of its own for the field's response): 46 s on 16 vCPUs (AMD EPYC)."]}}